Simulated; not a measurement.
{"material": "amorphous Si₄₀Se₆₀", "family": "infrared chalcogenide glasses", "design": {"base": "Se", "second": "Si", "second_percent": 40, "third": null, "third_percent": 0, "fourth": null, "fourth_percent": 0}, "nominal_atomic_percent": {"Se": 60.0, "Si": 40.0}, "method": "One cell of this glass, which learned potentials quenched from the melt and DFT then relaxed. One cell's values scatter about the glass's. The melts were cooled under a load, which was chosen to bring six trial glasses near their measured densities. So fast a quench leaves more disorder than a real glass has, and the composition may really crystallise or unmix. VASP then calculated the cells in r²SCAN+rVV10 at one k-point, without spin. A learned potential proposes how the ions follow a strain or a field, and directions in which it slides are pinned. That can leave one cell's modulus a fifth too high. The moduli are Voigt's averages, an upper bound. Neighbours are counted within 0.4 Å of the sum of their covalent radii but not across four-membered rings, and their means are over the atoms. The mean bond length averages each kind of bond's median. The formation energy is from the elements' crystals and molecules, with no correction. The electrons' responses are plain r²SCAN's. The spectrum is of independent electrons on a finer mesh, with the empty bands raised by HSE06's shift. Tauc's line is fitted where α is 100,000 to 400,000 per cm. The index is at 1550 nm, from that spectrum alone. The index leaves out the defects' absorption, below the Tauc gap or under 0.25 eV in r²SCAN. A nearly gapless cell's index can be a fifth from the others'.", "check_against_measurements": {"summary": "Against measurements on chalcogenide films and glasses, this method's mean error, and its root-mean-square error in a change, were: density 3% low and 4% (32 cases, and 1 with no value); Young's modulus 14% low and 20% (32 cases); index 7% high and 11% (18 cases); dielectric constant κ 4% high and 24% (8 cases, and 2 with no value); Tauc gap 22% low and 29% (27 cases). Over amorphous materials of all sorts, they were 1% high and 2% for 50 bond lengths, and 1% high and 13% for 53 coordination numbers. Between like materials the Tauc gap did no better than predicting no change. There were too few cases to judge dielectric constant κ. No formation energy or thermal conductivity was compared.", "properties": {"density": {"bar": "met", "least_change_taken_as_resolved": "10%"}, "Young's modulus": {"bar": "missed, with an error in a change of 20%, against a bar of 13% and 44% for predicting no change", "least_change_taken_as_resolved": "22%"}, "refractive index": {"bar": "missed, with an error in a change of 11%, against a bar of 3.5% and 22% for predicting no change", "least_change_taken_as_resolved": "13%"}, "mean bond length": {"bar": "missed, with an error in a change of 2.7% among films, against a bar of 2% and 22% for predicting no change", "least_change_taken_as_resolved": "4%"}, "mean coordination number": {"bar": "missed, with an error in a change of 13% (15% among films), against a bar of 10% and 69% for predicting no change", "least_change_taken_as_resolved": "17%"}}, "failed": {"Tauc gap, between like materials": "an error in a change of 29%, against a bar of 9% and 24% for predicting no change"}}, "atoms_in_the_cell": {"Se": 60, "Si": 40}, "density_g_per_cm3": 3.202, "youngs_modulus_gpa": 17.85, "mean_coordination": 2.8, "mean_bond_length_angstrom": 2.304, "formation_energy_ev_per_atom": -0.336, "bulk_modulus_gpa": 10.889, "shear_modulus_gpa": 7.275, "failures": [], "structure_from_the_learned_potential": {"cubic_cell_side_angstrom": 14.386, "positions_angstrom": {"Se": [[0.16, 4.845, 1.889], [14.25, 8.689, 4.376], [12.055, 2.174, 0.151], [4.889, 13.649, 6.282], [3.961, 1.332, 1.124], [5.692, 4.51, 1.669], [0.872, 6.718, 10.173], [3.344, 10.044, 5.03], [9.543, 9.484, 7.252], [1.123, 4.287, 6.736], [10.551, 7.641, 14.035], [11.136, 7.369, 3.292], [1.708, 11.3, 2.171], [2.254, 11.178, 12.414], [7.202, 6.532, 6.832], [0.323, 0.986, 2.302], [1.274, 2.544, 13.192], [13.241, 9.734, 7.984], [9.233, 4.204, 8.784], [5.413, 12.181, 2.801], [5.991, 2.449, 12.797], [7.065, 6.298, 13.053], [3.168, 5.785, 13.372], [10.973, 0.515, 4.185], [12.544, 10.471, 13.503], [7.683, 0.35, 9.904], [8.182, 12.229, 5.31], [12.467, 3.847, 4.421], [5.814, 9.737, 7.653], [11.521, 10.86, 4.679], [0.378, 12.163, 6.001], [12.508, 5.972, 7.616], [4.243, 9.113, 0.376], [7.652, 1.319, 1.737], [9.315, 4.13, 0.82], [7.826, 8.38, 10.259], [3.62, 3.547, 4.201], [4.369, 13.149, 9.946], [7.592, 7.295, 2.195], [4.301, 8.367, 11.121], [6.047, 11.377, 12.945], [2.447, 10.125, 8.685], [10.928, 12.801, 7.449], [11.878, 12.886, 1.579], [11.444, 0.565, 10.675], [9.098, 0.277, 13.27], [1.53, 0.771, 5.898], [12.176, 2.231, 7.467], [0.025, 13.728, 13.352], [12.873, 3.85, 10.963], [0.595, 12.924, 9.663], [2.494, 7.29, 2.61], [9.433, 10.321, 1.576], [9.815, 11.572, 11.198], [9.245, 3.97, 4.951], [5.964, 3.251, 6.973], [11.377, 7.011, 10.836], [5.67, 4.926, 10.09], [0.507, 7.972, 13.821], [8.872, 1.195, 6.939]], "Si": [[11.681, 10.648, 1.213], [4.276, 1.49, 3.392], [7.511, 5.524, 0.756], [9.787, 13.839, 5.788], [9.654, 8.061, 1.69], [1.097, 6.223, 12.453], [6.009, 11.696, 10.689], [6.597, 1.25, 3.765], [14.261, 4.296, 12.872], [12.265, 9.346, 3.121], [13.405, 10.398, 5.827], [9.091, 3.64, 11.008], [1.958, 9.392, 3.379], [8.939, 11.632, 7.78], [12.894, 4.33, 0.338], [9.328, 1.278, 11.223], [4.215, 10.029, 12.7], [10.743, 2.336, 5.616], [2.589, 7.571, 0.299], [10.912, 5.389, 14.135], [3.296, 11.994, 3.743], [14.172, 1.316, 0.068], [1.635, 2.873, 5.011], [5.859, 9.529, 9.939], [5.908, 2.444, 0.704], [7.088, 4.763, 8.303], [6.294, 13.443, 4.51], [7.653, 8.437, 8.008], [7.553, 2.53, 5.518], [7.006, 4.331, 11.884], [12.393, 12.745, 13.737], [10.891, 4.955, 11.815], [2.531, 11.812, 10.247], [10.716, 13.438, 12.23], [3.241, 14.187, 4.718], [0.591, 11.268, 8.108], [8.088, 12.474, 9.937], [13.27, 4.037, 6.62], [13.129, 5.941, 9.839], [0.061, 3.041, 3.292]]}}, "structure_relaxed_by_dft": {"cubic_cell_side_angstrom": 14.486, "positions_angstrom": {"Se": [[0.138, 4.431, 2.073], [14.309, 8.885, 4.566], [12.372, 2.009, 0.152], [4.95, 13.548, 5.999], [3.92, 1.592, 0.969], [5.788, 4.695, 1.653], [0.962, 6.518, 10.249], [3.399, 10.266, 4.789], [9.469, 9.851, 7.358], [0.97, 4.132, 6.666], [10.913, 7.561, 14.246], [11.237, 7.53, 3.445], [1.465, 11.46, 2.121], [2.372, 11.296, 12.548], [8.104, 6.584, 7.053], [0.847, 0.68, 2.04], [1.364, 2.494, 13.108], [13.212, 10.007, 8.146], [9.327, 3.828, 8.893], [5.233, 12.51, 2.393], [6.016, 2.641, 12.854], [7.419, 6.339, 13.168], [3.144, 5.795, 13.632], [10.826, 0.815, 4.134], [12.816, 10.542, 13.735], [7.744, 0.255, 10.268], [8.354, 12.587, 4.267], [12.294, 4.441, 4.669], [5.729, 9.291, 7.9], [11.59, 11.062, 4.786], [0.467, 12.268, 6.151], [12.552, 5.99, 7.885], [4.149, 9.217, 0.493], [7.603, 1.489, 1.737], [9.508, 4.163, 1.05], [8.041, 8.483, 10.476], [3.321, 3.563, 4.144], [4.547, 13.026, 9.943], [7.779, 7.421, 2.144], [4.377, 8.422, 11.343], [6.149, 11.396, 13.083], [2.353, 10.042, 8.89], [10.603, 13.073, 7.269], [12.156, 13.0, 1.679], [11.488, 0.406, 10.82], [9.325, 0.374, 13.597], [1.702, 0.743, 5.973], [12.085, 2.234, 7.345], [0.061, 13.761, 13.23], [12.971, 3.752, 11.115], [0.796, 13.031, 9.765], [2.022, 7.413, 2.535], [9.676, 10.385, 1.501], [9.845, 11.594, 11.76], [9.054, 3.98, 5.085], [5.886, 3.64, 6.936], [11.599, 6.958, 11.118], [5.934, 5.125, 10.128], [0.524, 8.058, 13.651], [8.153, 0.917, 6.919]], "Si": [[11.939, 10.761, 1.331], [4.114, 1.619, 3.256], [7.706, 5.574, 0.81], [9.48, 14.123, 5.606], [9.881, 8.131, 1.707], [1.146, 6.165, 12.542], [6.236, 11.677, 10.801], [6.404, 1.407, 3.685], [14.417, 4.219, 12.994], [12.372, 9.492, 3.303], [13.45, 10.628, 5.983], [9.215, 3.561, 11.148], [1.837, 9.575, 3.323], [8.487, 12.008, 7.75], [13.12, 4.17, 0.433], [9.428, 1.202, 11.46], [4.291, 10.103, 12.885], [10.938, 2.72, 5.388], [2.491, 7.684, 0.283], [11.116, 5.275, 14.348], [3.217, 12.206, 3.502], [0.035, 1.167, 0.009], [1.283, 2.717, 4.83], [6.005, 9.477, 10.14], [5.921, 2.626, 0.668], [7.332, 4.814, 8.325], [6.319, 13.601, 4.149], [7.876, 8.531, 8.196], [7.348, 2.533, 5.552], [7.172, 4.422, 11.941], [12.6, 12.824, 13.916], [11.021, 4.877, 12.004], [2.664, 11.804, 10.345], [10.819, 13.492, 12.523], [3.246, 14.306, 4.596], [0.613, 11.343, 8.254], [8.382, 12.472, 10.115], [13.212, 4.123, 6.72], [13.274, 5.845, 10.02], [13.974, 2.38, 3.237]]}}, "run_times": ["melt and quench on a learned NEP in LAMMPS, and an anneal on PET-MAD-S 1.6, 6 runs (100 atoms): 1,048 to 1,124 s each on 4 vCPUs (AMD EPYC).", "r²SCAN+rVV10 relaxation in VASP, 6 runs (100 atoms): 544 to 4,721 s each on 16 vCPUs (AMD EPYC, Intel Xeon).", "r²SCAN response to a field in VASP, 4 runs (100 atoms): 895 to 1,597 s each on 16 vCPUs (AMD EPYC, Intel Xeon).", "r²SCAN+rVV10 force constants in VASP, 4 runs (100 atoms): 420 to 1,050 s each on 16 vCPUs (AMD EPYC, Intel Xeon).", "r²SCAN+rVV10 elastic constants in VASP, 6 runs (100 atoms): 828 to 1,642 s each on 16 vCPUs (AMD EPYC, Intel Xeon).", "HSE06 levels in VASP, 4 runs (100 atoms): 131 to 189 s each on 16 vCPUs (AMD EPYC, Intel Xeon).", "r²SCAN optical spectrum in VASP, 4 runs (100 atoms): 361 to 516 s each on 16 vCPUs (AMD EPYC, Intel Xeon)."]}